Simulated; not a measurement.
{"title": "Si₂H₆(g) → SiH₃* + SiH₃*, at whichever two nearby dimer atoms give the lowest path (bare Si and bare Si) on Ge(001)-2×1, with its top layer of Si", "sort": "dissociative adsorption", "process": "epitaxy on Ge from the vapour, or its doping, pretreatment or contamination", "equation": "Si₂H₆(g) → SiH₃* + SiH₃*", "surface": "Ge(001)-2×1, with its top layer of Si: rows of dimers, eight to a cell. It is clean. The site is whichever two nearby dimer atoms give the lowest path (Si and Si), which are bare. In the equation, * marks a group on the surface.", "molecules": ["disilane"], "series": [{"series": "dissociative adsorption, as the top layers change (reaction: Si₂H₆(g) → SiH₃* + SiH₃*; crystal: Ge; face: (001)-2×1; cover of the other sites: none; site: whichever two nearby dimer atoms give the lowest path)", "what_changes": "the top layers", "here": "with its top layer of Si, at whichever two nearby dimer atoms give the lowest path (bare Si and bare Si)"}, {"series": "dissociative adsorption, as the reaction changes (crystal: Ge; face: (001)-2×1; cover of the other sites: none; top layers: with its top layer of Si; at whichever two nearby dimer atoms give the lowest path (bare Si and bare Si))", "what_changes": "the reaction", "here": "Si₂H₆(g) → SiH₃* + SiH₃*"}], "method": {"slab": "The slab has 7 atomic layers, and was built at the bulk's r²SCAN+rVV10 lattice constants. Its lowest two layers are held, as is the underside's ending of H. The top's reconstruction and cover were chosen, and weren't tested against others. For this record DFT relaxed all but the 64 held atoms of the slab's 144 (Ge₉₆Si₁₆H₃₂), in a periodic cell of 16.00 by 16.00 Å at 90° (2.56 nm²) that is 27.5 Å high.", "dft": "Plane-wave PAW DFT in our DFT code, with a cutoff of 510 eV (around which the plane waves fade out), the single k-point (0.25, 0.25), Gaussian smearing of 0.02 eV and a dipole correction. Each gas is one molecule in a box, at the same cutoff. Structures were converged on r²SCAN+rVV10's own forces, to 0.03 eV/Å unless a doubt says otherwise, by our optimiser, in which a learned potential only chooses the next point. Each energy is then a single point with a search for lower electronic states, magnetic ones included. The values in HSE06-D3(BJ), rev-vdW-DF2 and RPBE are such single points on r²SCAN+rVV10's structures, and not those methods' own minima or saddles. RPBE has no dispersion term, so can put a state that dispersion binds, as it does a large adsorbed molecule, far too high.", "search": "Paths were searched with the potential PET-MAD (PET-MAD-S 1.6, learned from r²SCAN without spin), with D3(BJ) added. From 10 choices of reacting atoms it relaxed 112 poses with the bonds half made, tried to climb from 20 of them to saddles, and drove the bonds from 10 other starts, and found 7 paths, repeats included. The choices were of these sorts: the two halves go to the two atoms of one dimer; the two halves go to neighbouring atoms of two dimers in one row; the two halves go to facing atoms of two dimer rows; the two halves go to opposite ends of two neighbouring dimers. 5 of the lowest paths were then tried in DFT. The record gives one that runs downhill from the gas if there is one, and otherwise the lowest, preferring those without side reactions. Each saddle has a negative curvature in DFT, and was followed down on both sides. A lower path, or another reaction altogether, may exist. Any barrier between the gas and the path's start wasn't searched for in DFT.", "zero_point_terms": "They are harmonic, from the vibrations of 14 atoms at and around the reacting bonds, with all the others held. Each is for r²SCAN+rVV10's own states, and needn't suit a method whose value is between others.", "warnings": "The optimiser's points go through the program's interface for dynamics, which can warn of a trajectory's energy whenever the search jumps to an unrelated structure. A real change of electronic state at a given structure shows against its single point, and is then listed as a doubt."}, "known_errors": ["This sort of step missed our check against measurements. Against 3 measured activation energies of hydrides' and HCl's sticking on Si(001) and Ge(001), with zero-point terms added and the lowest of our mechanisms for each, r²SCAN+rVV10 was off by 0.33 eV on average (98% of their mean size), and too low in each. On the same structures the error was 0.26 eV (77%) in HSE06-D3(BJ), 0.21 eV (62%) in rev-vdW-DF2, 0.19 eV (57%) in RPBE. An apparent activation energy of sticking is only a rough measure of the saddle's energy from the gas.", "In 94 random steps of this kind, a second search with two to four times the tries found a path more than 0.1 eV lower, or one with no barrier, in 6, where barriers averaged 1.0 eV. Six slower ones hadn't ended, and neither search can find a mechanism that wasn't among its routes.", "On our structures, mostly of non-metals, VASP's single points repeated 133 of r²SCAN+rVV10's barriers to 0.008 eV on average (1% of their mean size), and 159 reaction energies to 0.012 eV (1%). A finer k-mesh moved such values by under 0.01 eV on average (under 1%), and by 0.17 eV at most.", "Energies are electronic ones, extrapolated to no smearing, with no zero-point, thermal or entropy terms and no spin–orbit coupling. They hold for this slab and coverage, and the slab's size wasn't varied for this case."], "doubts": ["Some of these results are doubtful; see the notes after them."], "reacting_bonds": {"site_and_mechanism": "the two halves go to the two atoms of one dimer", "bonds_to_form": ["Si145–Si11", "Si146–Si12"], "bonds_to_break": ["Si145–Si146"]}, "outcome": "One saddle was found on the path.", "values": [{"quantity": "barrier", "definition": "The energy of the saddle less that of the adsorbed complex. The path itself starts 0.06 eV above the latter, and no barrier between those two was calculated.", "eV": {"r²SCAN+rVV10": 0.66, "HSE06-D3(BJ)": 0.73, "rev-vdW-DF2": 0.69, "RPBE": 0.52}, "agreement": "The slab's 3 methods with dispersion span 0.07 eV, or 11% of r²SCAN+rVV10's value.", "zero_point_term_to_add_eV": {"r²SCAN+rVV10": -0.04}}, {"quantity": "saddle's energy from the gas", "definition": "The energy of the saddle less that of the reactants apart. It's negative where the saddle lies below the gas's level.", "eV": {"r²SCAN+rVV10": 0.06, "HSE06-D3(BJ)": -0.06, "rev-vdW-DF2": 0.15, "RPBE": 0.72}, "agreement": "The slab's 3 methods with dispersion disagree on the sign, and span 0.21 eV. RPBE, without dispersion, has the same sign as r²SCAN+rVV10.", "zero_point_term_to_add_eV": {"r²SCAN+rVV10": -0.02}}, {"quantity": "reverse barrier", "definition": "The energy of the saddle less that of the path's end.", "eV": {"r²SCAN+rVV10": 2.65, "HSE06-D3(BJ)": 2.67, "rev-vdW-DF2": 2.45, "RPBE": 2.47}, "agreement": "The slab's 3 methods with dispersion span 0.22 eV, or 8% of r²SCAN+rVV10's value.", "zero_point_term_to_add_eV": {"r²SCAN+rVV10": -0.07}}, {"quantity": "largest rise", "definition": "Each method's own largest rise from one state to a later one, between the reactants and the products, among the states that it calculated. In r²SCAN+rVV10 it's from the adsorbed complex to the saddle.", "eV": {"r²SCAN+rVV10": 0.66, "HSE06-D3(BJ)": 0.73, "rev-vdW-DF2": 0.69, "RPBE": 0.72}, "agreement": "The slab's 3 methods with dispersion span 0.07 eV, or 11% of r²SCAN+rVV10's value.", "zero_point_term_to_add_eV": {"r²SCAN+rVV10": -0.04}}, {"quantity": "adsorption energy", "definition": "The energy of the adsorbed complex less that of the reactants apart. It's negative where the gas binds, before it reacts. Only places near the reacting sites were searched.", "eV": {"r²SCAN+rVV10": -0.6, "HSE06-D3(BJ)": -0.79, "rev-vdW-DF2": -0.54, "RPBE": 0.19}, "agreement": "The slab's 3 methods with dispersion agree on the sign, and span 0.25 eV, or 42% of r²SCAN+rVV10's value. RPBE, without dispersion, has the opposite sign to r²SCAN+rVV10.", "zero_point_term_to_add_eV": {"r²SCAN+rVV10": 0.02}}, {"quantity": "reaction energy", "definition": "The energy of the path's end less that of the reactants apart. It's negative where the step releases energy. The product is the minimum in which this path ends, and may not be the lowest.", "eV": {"r²SCAN+rVV10": -2.6, "HSE06-D3(BJ)": -2.73, "rev-vdW-DF2": -2.3, "RPBE": -1.75}, "agreement": "The slab's 3 methods with dispersion agree on the sign, and span 0.43 eV, or 17% of r²SCAN+rVV10's value. RPBE, without dispersion, has the same sign as r²SCAN+rVV10.", "zero_point_term_to_add_eV": {"r²SCAN+rVV10": 0.05}}], "rate_constants": {"about": "log₁₀ of rates in s⁻¹ over one saddle at one site, by harmonic transition-state theory. Each takes its method's energies, and r²SCAN+rVV10's quantum vibrations of the atoms that the zero-point terms cover, with those under 50 cm⁻¹ raised to that. The spread is that of the methods with dispersion. It isn't the whole error, since tunnelling, other paths, anharmonic motion and the other atoms' entropy are left out. None is given where a barrier is too low for the theory, or from a molecule that the method binds by under 3kT. They haven't been checked against measurements, and aren't rates of growth or etching.", "tables": [{"of": "From the gas over the saddle. It's for a free site and an ideal gas at 1 Torr, and holds while adsorbed molecules mostly desorb again. None is given where they would mostly fill the site.", "rates": [{"celsius": 300, "log10_per_second": {"r²SCAN+rVV10": 0.9, "HSE06-D3(BJ)": 2.0, "rev-vdW-DF2": 0.1, "RPBE": -4.9}, "spread_in_decades": 1.9}, {"celsius": 400, "log10_per_second": {"r²SCAN+rVV10": 1.1, "HSE06-D3(BJ)": 2.0, "rev-vdW-DF2": 0.3, "RPBE": -3.9}, "spread_in_decades": 1.7}, {"celsius": 500, "log10_per_second": {"r²SCAN+rVV10": 1.2, "HSE06-D3(BJ)": 2.0, "rev-vdW-DF2": 0.5, "RPBE": -3.1}, "spread_in_decades": 1.5}]}, {"of": "From the adsorbed complex over the saddle. The molecule can desorb instead, so this doesn't rank gases by how readily they react.", "rates": [{"celsius": 300, "log10_per_second": {"r²SCAN+rVV10": 6.7, "HSE06-D3(BJ)": 6.1, "rev-vdW-DF2": 6.5, "RPBE": null}, "spread_in_decades": 0.6}, {"celsius": 400, "log10_per_second": {"r²SCAN+rVV10": 7.6, "HSE06-D3(BJ)": 7.0, "rev-vdW-DF2": 7.3, "RPBE": null}, "spread_in_decades": 0.6}, {"celsius": 500, "log10_per_second": {"r²SCAN+rVV10": 8.2, "HSE06-D3(BJ)": 7.7, "rev-vdW-DF2": 8.0, "RPBE": null}, "spread_in_decades": 0.5}]}, {"of": "Backwards from the path's end over the saddle.", "rates": [{"celsius": 300, "log10_per_second": {"r²SCAN+rVV10": -10.7, "HSE06-D3(BJ)": -10.8, "rev-vdW-DF2": -8.9, "RPBE": -9.1}, "spread_in_decades": 1.9}, {"celsius": 400, "log10_per_second": {"r²SCAN+rVV10": -7.3, "HSE06-D3(BJ)": -7.4, "rev-vdW-DF2": -5.8, "RPBE": -5.9}, "spread_in_decades": 1.6}, {"celsius": 500, "log10_per_second": {"r²SCAN+rVV10": -4.8, "HSE06-D3(BJ)": -4.9, "rev-vdW-DF2": -3.5, "RPBE": -3.6}, "spread_in_decades": 1.4}]}]}, "notes": ["A separate search over sites and conformers found no product of this equation alone that lies more than 0.05 eV below this path's.", "HSE06-D3(BJ)'s values are less sure, since the program warned of the adsorbed complex (dispersion reference change)."], "states": {"about": "All of these are r²SCAN+rVV10's, unless a key names another method. An atom's number is its place in the cell, and a bonded neighbour is any atom within about 1.3 times the sum of the covalent radii, which at a saddle can be a mere contact. Energies count from the surface before the step, with any arriving gas far away. An imaginary wavenumber is from DFT's curvature along a direction that the optimiser's model gave, so its size is a lower limit. Stiff vibrations are the harmonic ones above 1300 cm⁻¹, of the atoms around the reacting bonds alone. Bader's charges are left out where their basins were doubtful, and on a slab with covalent bonds between like atoms, where their signs can mislead. Löwdin's are on another scale, and are too positive by the electrons that their orbitals miss, as their mean shows. A slab's gap and edges are those of the whole thin slab at its k-points, surface states and underside included, so they aren't the material's own. Those points omit Γ, so they can overstate even the slab's gap, and serve only to compare states. Where a molecule has no bound empty level, its LUMO is a state of its box. The dipole is the whole cell's, and is positive where its positive end is on top.", "in_order": [{"state": "the surface before the step", "is": "a minimum", "bonded_neighbours_Å": {"Si11": "Si12 2.34, Ge27 2.45, Ge23 2.45", "Si12": "Si11 2.34, Ge24 2.40, Ge28 2.40"}, "loewdin_charges_e": {"Si11": -0.07, "Si12": 0.25, "mean of all atoms": 0.03}, "gap_eV": {"r²SCAN+rVV10": 0.48, "HSE06-D3(BJ)": 0.82}, "band_edges_from_the_vacuum_eV": {"r²SCAN+rVV10": {"highest_filled": -5.23, "lowest_empty": -4.75}, "HSE06-D3(BJ)": {"highest_filled": -5.36, "lowest_empty": -4.54}}, "dipole_e_Å": -0.45}, {"state": "the arriving gas", "is": "a molecule of Si₂H₆", "lengths_Å": {"Si145–Si146": 2.34}, "stiff_vibrations_per_cm": [2209, 2214, 2215, 2216, 2224, 2225], "bonded_neighbours_Å": {"Si145": "H150 1.48, H151 1.48, H152 1.48, Si146 2.34", "Si146": "H149 1.48, H148 1.48, H147 1.48, Si145 2.34"}, "loewdin_charges_e": {"Si145": 0.4, "Si146": 0.4, "mean of all atoms": 0.05}, "homo_lumo_gap_eV": {"r²SCAN+rVV10": 7.19, "HSE06-D3(BJ)": 7.45}}, {"state": "the adsorbed complex", "is": "a minimum off the path, the lowest that was found with the gas whole, which may lie at another site", "energy_eV": -0.6, "lengths_Å": {"Si145–Si146": 2.34, "H147–Si15": 1.79, "Si146–Si15": 3.08}, "stiff_vibrations_per_cm": [1783, 2215, 2219, 2229, 2236, 2248], "bonded_neighbours_Å": {"Si15": "H147 1.79, Si16 2.42, Ge27 2.42, Ge31 2.43", "Si145": "H150 1.48, H151 1.48, H152 1.48, Si146 2.34", "Si146": "H149 1.48, H148 1.48, H147 1.56, Si145 2.34", "H147": "Si146 1.56, Si15 1.79"}, "loewdin_charges_e": {"Si15": 0.27, "Si145": 0.4, "Si146": 0.5, "H147": -0.08, "mean of all atoms": 0.03}, "gap_eV": {"r²SCAN+rVV10": 0.49, "HSE06-D3(BJ)": 0.84}, "dipole_e_Å": -0.08, "other_bonds_since_the_reactants": "Si15–H147 formed"}, {"state": "the path's start", "is": "a minimum", "energy_eV": -0.55, "lengths_Å": {"Si145–Si11": 3.41, "Si146–Si12": 2.95, "Si145–Si146": 2.34}, "other_bonds_since_the_reactants": "Si12–H149 formed"}, {"state": "the saddle", "is": "a saddle", "energy_eV": 0.06, "lengths_Å": {"Si145–Si11": 2.54, "Si146–Si12": 2.83, "Si145–Si146": 2.53}, "angles_deg": {"Si146–Si145–Si11": 76, "Si145–Si146–Si12": 94}, "imaginary_wavenumber_per_cm": 216, "stiff_vibrations_per_cm": [1647, 1931, 2080, 2101, 2114, 2178], "bonded_neighbours_Å": {"Si11": "Si12 2.40, Si145 2.54, Ge27 2.43, Ge23 2.46", "Si12": "H149 1.63, Si11 2.40, Si146 2.83, Ge24 2.42, Ge28 2.42", "Si145": "H152 1.49, H150 1.50, H151 1.52, Si146 2.53, Si11 2.54", "Si146": "H148 1.50, H147 1.51, H149 1.66, Si145 2.53, Si12 2.83"}, "loewdin_charges_e": {"Si11": 0.02, "Si12": 0.25, "Si145": 0.38, "Si146": 0.38, "mean of all atoms": 0.03}, "gap_eV": {"r²SCAN+rVV10": 0.43, "HSE06-D3(BJ)": 0.81}, "dipole_e_Å": -0.41, "other_bonds_since_the_reactants": "Si12–H149 formed"}, {"state": "the path's end", "is": "a minimum", "energy_eV": -2.6, "lengths_Å": {"Si145–Si11": 2.34, "Si146–Si12": 2.34, "Si145–Si146": 4.16}, "stiff_vibrations_per_cm": [2193, 2196, 2207, 2211, 2213, 2217], "bonded_neighbours_Å": {"Si11": "Si145 2.34, Si12 2.41, Ge23 2.43, Ge27 2.43", "Si12": "Si146 2.34, Si11 2.41, Ge24 2.43, Ge28 2.43", "Si145": "H152 1.49, H150 1.49, H151 1.49, Si11 2.34", "Si146": "H148 1.49, H149 1.49, H147 1.49, Si12 2.34"}, "loewdin_charges_e": {"Si11": 0.09, "Si12": 0.05, "Si145": 0.41, "Si146": 0.4, "mean of all atoms": 0.03}, "gap_eV": {"r²SCAN+rVV10": 0.5, "HSE06-D3(BJ)": 0.85}, "dipole_e_Å": -0.32}]}, "structures": {"about": "Positions in Å of the reacting groups and the atoms that hold them, with the vacuum along +z. The slab is periodic in its plane, so two bonded atoms may be printed a cell apart. The minima and saddles are r²SCAN+rVV10's.", "the path's start": "Si11 8.69 7.99 15.60; Si12 11.03 8.02 15.01; Ge23 8.13 6.10 14.13; Ge24 11.86 5.91 14.12; Ge27 8.13 9.89 14.14; Ge28 11.86 10.10 14.09; Si145 9.48 9.55 18.52; Si146 11.09 7.93 17.96; H147 12.35 7.98 18.75; H148 10.60 6.54 17.88; H149 11.76 8.23 16.56; H150 10.09 10.43 19.55; H151 9.08 10.40 17.37; H152 8.33 8.84 19.11", "the saddle": "Si11 8.81 8.06 15.42; Si12 11.19 8.00 15.08; Ge23 8.12 6.07 14.15; Ge24 11.88 5.90 14.12; Ge27 8.13 9.96 14.06; Ge28 11.87 10.11 14.10; Si145 8.51 8.83 17.83; Si146 10.74 7.64 17.85; H147 11.96 7.67 18.74; H148 10.63 6.22 17.39; H149 11.71 8.19 16.61; H150 9.04 9.85 18.78; H151 7.38 9.68 17.26; H152 7.85 7.73 18.59", "the path's end": "Si11 8.85 8.00 15.31; Si12 11.26 8.00 15.29; Ge23 8.14 6.04 14.08; Ge24 11.85 5.96 14.12; Ge27 8.14 9.96 14.08; Ge28 11.85 10.04 14.11; Si145 7.88 7.99 17.43; Si146 12.03 8.03 17.50; H147 13.52 8.00 17.49; H148 11.53 6.84 18.24; H149 11.57 9.26 18.18; H150 8.29 9.20 18.20; H151 6.40 8.00 17.27; H152 8.28 6.77 18.18"}, "notes_on_the_results": {"doubts": ["Another proposed path, which might be lower, came to nothing in DFT. A fragment took another site first."]}, "run_times": ["relaxations with the learned potential PET-MAD and D3(BJ) (144 atoms): 96 s on 8 vCPUs (AMD EPYC).", "r²SCAN+rVV10 relaxation in our DFT code, with the learned potential PET-MAD choosing the steps, 11 runs (144 to 152 atoms): 170 to 1,000 s each on 16 vCPUs (AMD EPYC, Intel Xeon).", "r²SCAN+rVV10 single point in our DFT code, with a search for lower electronic states, 14 runs (144 to 152 atoms): 378 to 1,170 s each on 16 vCPUs (AMD EPYC, Intel Xeon).", "search for the step's paths with the learned potential PET-MAD and D3(BJ) (152 atoms): 7,631 s on 16 vCPUs (AMD EPYC).", "r²SCAN+rVV10 relaxation of a molecule in our DFT code, with the learned potential PET-MAD choosing the steps (8 atoms): 16 s on 8 vCPUs (AMD EPYC).", "r²SCAN+rVV10 single point of a molecule in our DFT code, with a search for lower electronic states (8 atoms): 25 s on 8 vCPUs (AMD EPYC).", "r²SCAN+rVV10 search for saddles and their ends in our DFT code, with the learned potential PET-MAD choosing the steps (152 atoms): 37,176 s on 16 vCPUs (Intel Xeon).", "rev-vdW-DF2 single point of a molecule in our DFT code, with a search for lower electronic states (8 atoms): 11 s on 8 vCPUs (AMD EPYC).", "RPBE single point of a molecule in our DFT code, with a search for lower electronic states (8 atoms): 6 s on 8 vCPUs (AMD EPYC).", "HSE06-D3(BJ) single point of a molecule in our DFT code, with a search for lower electronic states (8 atoms): 13 s on 8 vCPUs (AMD EPYC).", "rev-vdW-DF2 single point in our DFT code, with a search for lower electronic states (144 atoms): 136 s on 16 vCPUs (AMD EPYC).", "RPBE single point in our DFT code, with a search for lower electronic states (144 atoms): 188 s on 16 vCPUs (AMD EPYC).", "HSE06-D3(BJ) single point in our DFT code, with a search for lower electronic states (144 atoms): 37 s on one H200.", "rev-vdW-DF2 single points on 3 structures in our DFT code, with a search for lower electronic states (152 atoms): 536 s on 16 vCPUs (AMD EPYC).", "RPBE single points on 3 structures in our DFT code, with a search for lower electronic states (152 atoms): 1,571 s on 16 vCPUs (Intel Xeon).", "a run of our DFT code that needed more memory (152 atoms): 1,094 s on 16 vCPUs (Intel Xeon).", "HSE06-D3(BJ) single points on 3 structures in our DFT code, with a search for lower electronic states (152 atoms): 4,366 s on 32 vCPUs (Intel Xeon).", "r²SCAN+rVV10 force constants by finite differences in our DFT code, 4 runs (144 to 152 atoms): 899 to 6,148 s each on 16 vCPUs (AMD EPYC, Intel Xeon).", "r²SCAN+rVV10 force constants by finite differences in our DFT code (8 atoms): 80 s on 8 vCPUs (AMD EPYC).", "search for the lowest product with the learned potential PET-MAD and D3(BJ) (152 atoms): 466 s on 16 vCPUs (AMD EPYC)."]}